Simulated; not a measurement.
{"subject": "Diffusion of one V adatom on Ru(0001)", "series": ["Adatoms on Ru(0001), in which the adatom changes", "V adatoms on metals' close-packed faces, in which the substrate's metal changes"], "substrate": "The cell has Ru₆₄ and one adatom, in 10.79 × 10.79 Å at 60°, and is 21.9 Å high. It was cut from the hcp crystal (a = 2.697 Å in r²SCAN+rVV10, and r²SCAN+rVV10's c/a of 1.577), with close-packed rows along x, and its lowest 32 atoms are held. The clean slab was relaxed in each semilocal method, also from one random shake, which found nothing lower by over 0.02 eV. No other reconstruction was tried, whatever the real face does.", "method": {"r²SCAN+rVV10": "Plane-wave PAW in the DFT code, with a cutoff of 450 eV (the middle of a smooth one), 3 × 3 k-points centred on Γ, Gaussian smearing of 0.15 eV extrapolated to zero, and a dipole correction. Spin is collinear, with a free moment. Each site and saddle is converged to 0.03 eV/Å on DFT's own forces, and each saddle's DFT curvature along its path is negative or nearly zero, unless a doubt says otherwise. Forces had an SCF tolerance of 1e-6 eV an atom, which is looser than the default. Each energy had the default, and the program's search for lower electronic states.", "PBEsol": "Converged in the same way at its own lattice constant (-0.2%), with a cutoff of 420 eV. Its points began at r²SCAN+rVV10's, and it had no search of its own for other sites or paths.", "RPBE": "Converged in the same way at its own lattice constant (+1.4%), with a cutoff of 420 eV. Its points began at r²SCAN+rVV10's, and it had no search of its own for other sites or paths.", "search": "The learned potential PET-OMat-S v1.0.0, corrected to this case's 13 r²SCAN+rVV10 points, proposed the structures. From 6 unlike places it found 2 sites and traced 2 paths between sites, and 1 exchange with one surface atom, of which DFT followed the lowest if it came within about 0.6 eV of the hops. Every energy here is DFT's, but which sites a saddle joins, and the stability of each point in other directions, rest on that corrected potential. An exchange that DFT didn't follow can still end far below the adatom's lowest site.", "left_out": "The energies have no zero-point or thermal part, and no spin–orbit coupling. The cell is neutral, and the surface has no defects but those named."}, "known_errors": ["Against 87 measured barriers on flat faces, mostly of metals, r²SCAN+rVV10's median error is 26% (0.08 eV), more often too high than too low, which misses our mark of 20%. Between cases that share an adatom or a substrate and differ by over 0.1 eV, it has the right order in 169 of 186 pairs, with a mean error of 47% of the mean difference. The measurements have errors too, and those of different laboratories sometimes differ severalfold. On the 67 that all three have, the median errors are 25% in r²SCAN+rVV10, 26% in PBEsol and 19% in RPBE.", "Against 26 measured adsorption energies of metal atoms, nearly all on metals, r²SCAN+rVV10's median error is 26% (0.53 eV; always guessing the measured median gives 15%), and it binds too strongly in 21. That misses our mark of 10%.", "A harder search from other starts, begun on another potential, was made for 24 random cases of this sort. It changed none of 31 barriers by over 0.03 eV, and 2 more had a value in only one of the searches. Rearranged structures are only met by chance, and it met one over 0.1 eV below the usual search's lowest in 1 of those cases. In one its lowest site was 1.6 eV (20%) higher.", "In 15 random cases on flat metals, two more layers with a finer k-mesh and more vacuum changed barriers by a mean of 0.01 eV (2% of their mean size) and at most 0.03 eV, and adsorption energies by a mean of 0.04 eV (1% or less of their mean size) and at most 0.14 eV. In 1 case the larger cell gave no barrier. In one more the two cells' lowest sites were unlike structures, 2.8 eV apart.", "In 11 random cases on flat metals, a wider cell changed barriers by a mean of 0.01 eV (3% of their mean size) and at most 0.07 eV, and adsorption energies by a mean of 0.04 eV (1% of their mean size) and at most 0.11 eV. In one more the two cells' lowest sites were unlike structures, 1.1 eV apart."], "meanings": "An adsorption energy is from the clean slab and the free atom, and is negative where the atom binds. A barrier for hopping is the highest saddle on the lowest route that was found from the adatom's lowest site to a copy of it, less that site's energy. A structure counts as rearranged, and not as a site, if an atom of the slab has left its place, or if the adatom lies over 2 Å below where it would touch the slab from above (by covalent radii).", "doubts": ["Some of these results are doubtful; see the notes after them."], "energies_eV": {"barrier for hopping, in the easiest direction": {"r²SCAN+rVV10": 0.472, "PBEsol": 0.476, "RPBE": 0.443}, "adsorption energy": {"r²SCAN+rVV10": -4.984, "PBEsol": -5.944, "RPBE": -4.835}}, "agreement_between_methods": ["The barrier for hopping spans 0.033 eV among these 3 methods, or 7% of their mean size.", "The adsorption energy spans 1.109 eV among these 3 methods, or 21% of their mean size.", "They agree on the sign of each energy that more than one of them gives."], "rates_per_second": {"about": "At 25, 100, 250 and 400 °C, for crossing one copy of that saddle from the site that its barrier counts from, by transition-state theory with no tunnelling or recrossing. Every method takes r²SCAN+rVV10's prefactors, which treat the adatom alone, on a held slab, as a quantum harmonic oscillator. The prefactors haven't been checked against measurements, and an error of 0.1 eV in a barrier changes a rate 49-fold at 25 °C and 5.6-fold at 400 °C.", "hopping, in the easiest direction": {"prefactor": "5.9e12, 5.7e12, 5.6e12, 5.6e12 (from vibrations of 3.8, 3.8 and 9.2 THz at the site, and 4.0 and 6.2 THz across the saddle)", "r²SCAN+rVV10": "6.2e4, 2.4e6, 1.6e8, 1.6e9", "PBEsol": "5.3e4, 2.1e6, 1.5e8, 1.5e9", "RPBE": "1.9e5, 6.0e6, 3.0e8, 2.7e9", "fastest_over_slowest": "3.6, 2.8, 2.1, 1.8"}}, "routes_in_r²SCAN+rVV10": {"barrier for hopping, in the easiest direction": "Routes of this height span the whole plane. On the corrected potential one of them has 2 moves, of 1.6 and 1.6 Å, and advances by (-2.7, 0.0) Å."}, "sites_and_saddles_in_r²SCAN+rVV10": {"lowest site": {"place": "an hcp hollow (above an atom of the second layer)", "nearest_neighbours_A": "3 Ru at 2.27", "height_over_the_clean_slab's_outermost_atom_A": 1.65, "most_displaced_atom_of_the_slab": "Ru, by 0.11 Å", "adatom's_Bader_charge_e": 0.85, "adatom's_Hirshfeld_moment_muB": 0.0, "change_in_the_work_function_eV": -0.65, "atoms_around_the_adatom_A": "V 0.00 0.00 0.00; Ru 1.42 -0.82 -1.57; Ru 0.00 1.64 -1.57; Ru -1.42 -0.82 -1.57; Ru 2.70 1.56 -1.63; Ru 0.00 -3.12 -1.63; Ru -2.71 1.56 -1.63; Ru 0.00 0.00 -3.72"}, "saddle of the hop": {"energy_over_the_lowest_site_eV": 0.472, "place": "0.4 Å from a bridge", "nearest_neighbours_A": "2 Ru at 2.21, 1 Ru at 2.56", "height_over_the_clean_slab's_outermost_atom_A": 1.69, "most_displaced_atom_of_the_slab": "Ru, by 0.13 Å", "adatom's_Bader_charge_e": 0.83, "adatom's_Hirshfeld_moment_muB": 1.02, "cell's_moment_muB": 0.13, "change_in_the_work_function_eV": -0.67, "adatom's_rough_share_of_the_motion_along_the_path": 0.95, "atoms_around_the_adatom_A": "V 0.00 0.00 0.00; Ru 1.05 1.07 -1.62; Ru -0.40 -1.45 -1.62; Ru -1.73 1.00 -1.61; Ru 2.36 -1.36 -1.66; Ru -3.05 -1.36 -1.68; Ru -0.35 3.32 -1.68; Ru 0.99 -0.57 -3.76; Ru -1.69 -0.57 -3.76; Ru -0.35 1.76 -3.76; Ru 1.00 -3.70 -1.69; Ru 3.71 0.98 -1.69"}, "other site 1": {"energy_over_the_lowest_site_eV": 0.451, "place": "an fcc hollow (above no atom of the second layer)", "nearest_neighbours_A": "3 Ru at 2.29", "height_over_the_clean_slab's_outermost_atom_A": 1.69, "most_displaced_atom_of_the_slab": "Ru, by 0.11 Å", "adatom's_Bader_charge_e": 0.84, "adatom's_Hirshfeld_moment_muB": 0.93, "cell's_moment_muB": 0.33, "change_in_the_work_function_eV": -0.65, "atoms_around_the_adatom_A": "V 0.00 0.00 0.00; Ru 0.00 -1.63 -1.61; Ru 1.41 0.82 -1.61; Ru -1.41 0.82 -1.61; Ru 2.70 -1.56 -1.67; Ru -2.70 -1.56 -1.67; Ru 0.00 3.12 -1.67; Ru 1.34 -0.77 -3.76; Ru -1.35 -0.77 -3.76; Ru 0.00 1.55 -3.76"}}, "clean_surface": {"work_function_eV": {"r²SCAN+rVV10": 5.15, "PBEsol": 5.18, "RPBE": 4.85}, "top_layer's_d_band_centre_from_the_Fermi_level_eV": {"r²SCAN+rVV10": {"Ru": -1.57}}}, "free_atom": {"moment_muB": {"r²SCAN+rVV10": 5.0, "PBEsol": 5.0, "RPBE": 5.0}, "has_fractional_occupations_in": ["PBEsol"], "note": "Each is that method's lowest state, while the real atom has 3 unpaired electrons (by ASE's table)."}, "notes_on_the_results": {"doubts": ["For the saddle of the hop and other site 1, the program warned in r²SCAN+rVV10 of cancelled moments."]}, "run_times": ["r²SCAN+rVV10 relaxation of a bulk metal in the DFT code (2 atoms): 12 s on 8 vCPUs (AMD EPYC).", "r²SCAN+rVV10 relaxation of a clean slab (64 atoms): 898 s on 16 vCPUs (AMD EPYC).", "search for sites and paths on the learned potential PET-OMat-S v1.0.0 (65 atoms): 67 s on 8 vCPUs (Intel Xeon).", "r²SCAN+rVV10 single points that steer the search in the DFT code, 2 runs (65 atoms): 16 to 23 s each on one H100.", "search for sites and paths on the learned potential PET-OMat-S v1.0.0, corrected to the DFT points so far, 2 runs (65 atoms): 75 to 80 s each on 8 vCPUs (Intel Xeon).", "r²SCAN+rVV10 points that settle a minimum, and its search for lower states, in the DFT code, 2 runs (65 atoms): 51 to 67 s each on one H100.", "r²SCAN+rVV10 points that settle a saddle, and its search for lower states, in the DFT code (65 atoms): 57 s on one H100.", "r²SCAN+rVV10 single point of a clean slab, with the search for lower states, in the DFT code (64 atoms): 752 s on 16 vCPUs (AMD EPYC).", "r²SCAN+rVV10 states of a free atom in the DFT code (1 atoms): 68 s on 8 vCPUs (AMD EPYC).", "r²SCAN+rVV10 single points for the adatom's vibrations in the DFT code, 2 runs (65 atoms): 35 s each on one H100.", "PBEsol relaxation of a bulk metal in the DFT code (2 atoms): 8 s on 8 vCPUs (AMD EPYC).", "PBEsol relaxation of a clean slab, 2 runs (64 atoms): 13 to 207 s each on 16 vCPUs (AMD EPYC).", "PBEsol single point of a clean slab, with the search for lower states, in the DFT code (64 atoms): 151 s on 16 vCPUs (AMD EPYC).", "PBEsol states of a free atom in the DFT code (1 atoms): 22 s on 8 vCPUs (AMD EPYC).", "PBEsol points that settle a minimum, and its search for lower states, in the DFT code (65 atoms): 31 s on one H100.", "PBEsol points that settle a saddle, and its search for lower states, in the DFT code (65 atoms): 44 s on one H100.", "RPBE relaxation of a bulk metal in the DFT code (2 atoms): 8 s on 8 vCPUs (AMD EPYC).", "RPBE relaxation of a clean slab, 2 runs (64 atoms): 14 to 187 s each on 16 vCPUs (AMD EPYC).", "RPBE single point of a clean slab, with the search for lower states, in the DFT code (64 atoms): 196 s on 16 vCPUs (AMD EPYC).", "RPBE states of a free atom in the DFT code (1 atoms): 31 s on 8 vCPUs (AMD EPYC).", "RPBE points that settle a minimum, and its search for lower states, in the DFT code (65 atoms): 28 s on one H100.", "RPBE points that settle a saddle, and its search for lower states, in the DFT code (65 atoms): 50 s on one H100."]}